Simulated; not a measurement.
{"formula": "Na2PtIr2S6", "space_group": "C2/m", "property": "electric field gradients and quadrupole couplings", "method": {"name": "r²SCAN", "program": "dft", "known_error": "These runs use's own PAW data, which differ from the ground state's."}, "notes": ["The gradients are for atoms at rest. Vzz is the tensor's principal value of largest size. A coupling is the size of eQVzz/h, for the isotope's tabulated quadrupole moment Q (Stone, IAEA, INDC(NDS)-0833, 2021). A site's number counts its element's sites in the structure's order.", "Spin–orbit coupling is left out, which can move the gradients at and beside Pt and Ir. In our tests it moved some heavy elements' by next to nothing, and Bi's in Bi₂Se₃ by over half.", "The remaining notes are on the crystal's structure and ground state.", "The gap in r²SCAN is typically 20 to 30% too narrow, by our tests."], "caution": "Some of these results are doubtful; see the notes after them.", "values": {"sites": {"Na": {"Vzz_1e21_V_per_m2": -0.117, "asymmetry": 0.29, "isotope": "23Na", "quadrupole_coupling_size_MHz": 0.295, "highest_NQR_line_MHz": 0.149}, "Pt": {"Vzz_1e21_V_per_m2": null}, "Ir": {"Vzz_1e21_V_per_m2": 11.0, "asymmetry": 0.2, "Vzz_axis": "at 63° to its shortest bond (to S)", "isotope": "191Ir", "quadrupole_coupling_size_MHz": 218, "highest_NQR_line_MHz": 110}, "S1": {"Vzz_1e21_V_per_m2": -6.65, "asymmetry": 0.84, "isotope": "33S", "quadrupole_coupling_size_MHz": 11.2, "highest_NQR_line_MHz": 6.2}, "S2": {"Vzz_1e21_V_per_m2": -6.93, "asymmetry": 0.69, "isotope": "33S", "quadrupole_coupling_size_MHz": 11.6, "highest_NQR_line_MHz": 6.26}}}, "structure": {"cell": {"a": 6.223, "b": 10.81, "c": 6.713, "beta": 107.91}, "sites": [["Na", "4g", 0, 0.1648, 0], ["Pt", "2c", 0, 0, 0.5], ["Ir", "4h", 0, 0.3325, 0.5], ["S", "4i", 0.2724, 0, 0.3123], ["S", "8j", 0.2288, 0.1678, 0.6859]], "relaxed_in": "r²SCAN", "starting_structure": "a calculated one from the Alexandria database"}, "ground_state": {"method": "r²SCAN", "program": "dft", "energy_above_hull_meV_per_atom": 0, "magnetic_order": "none"}, "notes_on_the_results": {"notes": ["In 10²¹ V/m², Vzz comes out as +12.7 (asymmetry 0.50) at Pt. That isn't given as a value, since it's what is left of large parts that cancel, on which our codes have disagreed.", "By Löwdin's projections in the DFT code, Ir's d orbitals hold 7.83 electrons, and dxy + dx²−y² − (dxz + dyz)/2 − dz² is −0.08, with z along the axis of Vzz. These counts move charge from anions to cations, so they compare only between sites with like neighbours, and to about 0.03 electron. A positive imbalance makes Vzz more positive, but uneven p orbitals, which aren't counted, often outweigh it.", "The gradient at Ir is less sure than the known error says.", "Where the asymmetry is near 1, Vzz's sign and axis say little."]}, "run_times": {"this_property": ["r²SCAN single point with electric field gradients (11 atoms, 192 k-points): 18 s on 4 vCPUs (Intel Xeon).", "r²SCAN single point (11 atoms, 192 k-points): 36 s on 4 vCPUs (Intel Xeon).", "Together these used 3.6 vCPU-minutes."]}}